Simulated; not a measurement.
{"formula": "K2PtTeSe", "space_group": "Imm2", "property": "refractive index and optical absorption", "method": {"name": "r²SCAN+rVV10 by independent particles, moved to HSE06's gap, without excitons, local fields, phonons or spin–orbit coupling", "program": "dft", "known_error": "In our tests on 54 crystals with direct gaps over 1.2 eV, it missed the refractive index measured below the gap by 3% on average, while Abbe numbers were about a quarter too high, and absorption near the edge was often only half the measured."}, "notes": ["If p, d or f levels of Pt and Te form a band edge, spin–orbit coupling mixes them, which can brighten a weak or forbidden transition, though not one that parity forbids, and can shrink the spread between polarisations.", "The onsets share the error of HSE06's gap. In our tests on nine compounds of Pd, Pt or Ir without moments, none an oxide, fluoride or chloride, HSE06 missed the measured gap by 0.3 eV on average, either way.", "Coordinates of k are in the reciprocal axes of the conventional cell.", "The remaining notes are on the crystal's structure and ground state.", "Without spin–orbit coupling, a narrow gap in r²SCAN+rVV10 of a compound of Sb, Te, Hg or Tl can be too wide as well as too narrow."], "caution": "Some of these results are doubtful; see the notes after them.", "structure": {"cell": {"a": 3.855, "b": 9.932, "c": 7.599}, "sites": [["K", "4d", 0, 0.2007, 0], ["Pt", "2a", 0, 0, 0.4747], ["Te", "2b", 0, 0.5, 0.2081], ["Se", "2b", 0, 0.5, 0.7613]], "relaxed_in": "r²SCAN+rVV10", "starting_structure": "a calculated one from the Open Quantum Materials Database"}, "values": {"refractive_index_at_long_wavelengths": 2.48, "electronic_permittivity": 6.16, "refractive_index_at_589_nm": 2.78, "refractive_index_at_589_nm_by_polarisation": {"along a": 3.26, "along b": 2.14, "along c": 2.83}, "birefringence_at_long_wavelengths": 0.773, "birefringence_at_589_nm": 1.118, "abbe_number": null, "onset_of_direct_absorption_at_1_per_μm_eV": 2.58, "onset_above_band_gap_eV": 0.78, "onset_of_direct_absorption_at_10_per_μm_eV": 2.68, "direct_absorption_at_589_nm_per_μm": 0, "efficiency_of_an_ideal_solar_cell_0.5_μm_thick_by_direct_absorption_percent": 8.3}, "ground_state": {"method": "r²SCAN+rVV10", "program": "dft", "energy_above_hull_meV_per_atom": 17, "magnetic_order": "none"}, "notes_on_the_results": {"notes": ["Every transition is moved up by 0.71 eV, which makes the least direct gap 2.38 eV, as in HSE06. The band gap in HSE06 is 1.80 eV, and without phonons nothing is absorbed between the two.", "The transition across r²SCAN+rVV10's least direct gap, at a point near k = (0.23, 0, 0.5), is forbidden or nearly so: its Kane energy 2|p|²/m is under 0.01 eV. The first transition at that point whose mean Kane energy is 1 eV or more lies 1.11 eV higher.", "Some polarisation reaches 1 per μm at 2.47 eV, and at 2.84 eV all of them do, a spread of 0.37 eV. By axis, it is first reached at 2.61 eV along a, 2.84 eV along b and 2.47 eV along c.", "Up to 9 eV, the mean ε₂, smoothed by 0.1 eV, has peaks of 6.1 at 3.1 eV, 10 at 3.6 eV and 8.8 at 5.7 eV.", "The mean index rises by 0.4404 from 656 to 486 nm, for an Abbe number of 4.0, which doesn't count, since the crystal absorbs at or near those wavelengths.", "Sunlight (AM1.5G) offers 19.7 mA/cm² above the band gap of 1.80 eV, of which a film 500 nm thick on a mirror, with no reflection at its front, absorbs 6.2 by direct transitions. With only the radiative loss of a perfect absorber with that gap, a film's efficiency would be 8.3%. With so indirect a gap a real film also absorbs with a phonon's help, as silicon does, and could be far more efficient.", "Spin–orbit coupling, which is left out, narrows the least direct gap by 0.18 eV, and may move the onsets by as much."]}, "run_times": {"this_property": ["HSE06 single point with band energies (5 atoms, 135 k-points, bands at 8 k-points): 29 s on 16 vCPUs (Intel Xeon).", "r²SCAN+rVV10 single point with independent-particle optics (5 atoms, 135 k-points, 66 bands, k·p interpolation between the k-points): 27 s on 4 vCPUs (AMD EPYC).", "r²SCAN+rVV10 single point with independent-particle optics (5 atoms, 135 k-points, 1 k-point for the optics, 16 empty bands): 16 s on 4 vCPUs (AMD EPYC).", "Together these used 11 vCPU-minutes."]}}